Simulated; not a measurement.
{"formula": "NaAgSe", "space_group": "P4/nmm", "property": "refractive index and optical absorption", "method": {"name": "r²SCAN by independent particles, moved to HSE06's gap, without excitons, local fields, phonons or spin–orbit coupling", "program": "dft", "known_error": "In our tests on 54 crystals with direct gaps over 1.2 eV, it missed the refractive index measured below the gap by 3% on average, while Abbe numbers were about a quarter too high, and absorption near the edge was often only half the measured."}, "notes": ["The onsets share the error of HSE06's gap. In our tests on 80 compounds of Cu or Ag, HSE06 missed the measured gap by 0.35 eV on average, and was usually too narrow.", "The remaining notes are on the crystal's structure and ground state.", "r²SCAN puts Cu's and Ag's filled d levels too high, so such a compound's gap is typically 0.6 to 1.1 eV too narrow, and can close."], "caution": "Some of these results are doubtful; see the notes after them.", "values": {"refractive_index_at_long_wavelengths": 2.59, "electronic_permittivity": 6.73, "refractive_index_at_589_nm": 2.71, "refractive_index_at_589_nm_by_polarisation": {"across c": 2.58, "along c": 2.95}, "birefringence_at_long_wavelengths": 0.005, "birefringence_at_589_nm": 0.37, "abbe_number": null, "onset_of_direct_absorption_at_1_per_μm_eV": 0.97, "onset_above_band_gap_eV": 0.03, "onset_of_direct_absorption_at_10_per_μm_eV": 2.53, "direct_absorption_at_589_nm_per_μm": 6.8, "efficiency_of_an_ideal_solar_cell_0.5_μm_thick_by_direct_absorption_percent": 29.2}, "structure": {"origin_choice": 2, "cell": {"a": 4.223, "c": 7.296}, "sites": [["Na", "2c", 0.25, 0.25, 0.3425], ["Ag", "2a", 0.75, 0.25, 0], ["Se", "2c", 0.25, 0.25, 0.7486]], "relaxed_in": "r²SCAN", "starting_structure": "a calculated one, made by putting other elements into a structure from the Materials Project or the Crystallography Open Database and relaxing it with the learned potential PET-OMat"}, "ground_state": {"method": "r²SCAN", "program": "dft", "energy_above_hull_meV_per_atom": 0, "magnetic_order": "none"}, "notes_on_the_results": {"notes": ["Every transition is moved up by 0.40 eV, which makes the least direct gap 0.94 eV, as in HSE06. That is also its band gap.", "The transition across r²SCAN's least direct gap, at Γ, is allowed: its Kane energy 2|p|²/m is 3.17 eV, as a mean over polarisations (4.8 across c and 0.00 along c). That is summed over the 2 transitions within about 0.03 eV of the lowest.", "Some polarisation reaches 1 per μm at 0.95 eV, and at 1.62 eV all of them do, a spread of 0.66 eV. By axis, it is first reached at 0.95 eV across c and 1.62 eV along c.", "Up to 8 eV, the mean ε₂, smoothed by 0.1 eV, has peaks of 8.1 at 5.6 eV, 9.6 at 6.5 eV and 7.8 at 7.2 eV.", "Light of 589 nm lies above the direct gap, so the index there is the real part of a complex one, which we haven't tested and which can change fast with the wavelength. The mean index rises by 0.0550 from 656 to 486 nm, for an Abbe number of 31.0, which doesn't count, since the crystal absorbs at or near those wavelengths.", "Sunlight (AM1.5G) offers 51.4 mA/cm² above the band gap of 0.94 eV, of which a film 500 nm thick on a mirror, with no reflection at its front, absorbs 48.7. With only the radiative loss of a perfect absorber with that gap, a film's efficiency would be 29.2%.", "Spin–orbit coupling, which is left out, narrows the band gap by 0.09 eV, and may move the onsets by as much."]}, "run_times": {"this_property": ["HSE06 single point, 2 runs (6 atoms, 128 k-points): 8 s each on 16 vCPUs (AMD EPYC).", "r²SCAN single point with independent-particle optics (6 atoms, 294 k-points, 147-point k-mesh for the optics, 70 bands, k·p interpolation between the k-points): 32 s on 4 vCPUs (Intel Xeon).", "r²SCAN single point with independent-particle optics (6 atoms, 294 k-points, 1 k-point for the optics, 10 empty bands): 18 s on 4 vCPUs (Intel Xeon).", "Together these used 7.6 vCPU-minutes."]}}